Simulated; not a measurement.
{"material": "amorphous SiO₂/largely crystalline HfO₂ with an oxide layer of 50% Ag and 50% Mg", "family": "dipole layers between amorphous silica and largely crystalline hafnia", "design": {"dopant": "Mg", "codopant": "Ag", "share": 50}, "added_cations_1e14_per_cm2": {"Ag": 3.63, "Mg": 3.63}, "method": "Learned potentials made this structure. NEP89 quenched the two films, and PET-MAD relaxed them, and then, with every mass set to 25 u, melted the middle of the stack at 5000 K, held it at 3200 K for 4.5 ps, cooled it to 1400 K in 9 ps and then to 100 K, and relaxed it. r²SCAN at 500 eV (PAW, Γ point, dipole correction) then relaxed it for up to 12 steps, towards 0.12 eV/Å. Atoms tagged 0 stayed where the potentials put them, and those tagged 2 moved as one body. The undoped stacks' and crystalline oxides' values were calculated beforehand in the DFT code, with the same PAW files. A threshold shift is the vacuum step of a blank, which is the same stack with a layer of HfO₂, less this stack's.", "check_against_measurements": "This method missed its check: for six elements, differences between mean shifts were 0.32 V off, where 0.25 was allowed and predicting no change gives 0.44. That supports a large change's direction, and not its size. The other quantities are unchecked. No measured shift was compared for Ag.", "limits": "There is no silicon channel, gate metal or fixed charge, and the layer was put at the interface by hand. The potentials have no explicit long-range electrostatics. PET-MAD's energies favour large dipoles more than r²SCAN's do, so it probably exaggerates differences between layers. The slab's free faces can set its gap. The melt's height is fixed by an assumed volume for each oxide, which the added thickness mostly repeats.", "note": "This is one small glass. Its step scatters from glass to glass by 0.6 to 1.2 V, depending on the layer, so only the mean of many is a prediction. A state's shares are as the DFT code divides it among the atoms, and another division would give other shares.", "zero_of_the_shifts": "The blank only adds HfO₂ to HfO₂, which should shift nothing, yet its vacuum step lies 0.26 ± 0.05 V from that of the stack with no layer, for an unknown cause. So the zero of these shifts is unsure by about that much, and those from the blank were mostly more negative than the measured ones.", "threshold_shift_of_all_cells_V": {"mean": -0.776, "standard_error": 0.081, "cells": 123, "mean_from_the_stack_with_no_layer": -0.506}, "r2SCAN": {"vacuum_step_hafnia_less_silica_eV": -0.711, "slab_gap_eV": 3.13, "highest_filled_state_shares": {"Si": 0.0, "O": 0.41, "Hf": 0.02, "Ag": 0.56, "Mg": 0.0}, "lowest_empty_state_shares": {"Si": 0.08, "O": 0.44, "Hf": 0.02, "Ag": 0.44, "Mg": 0.02}, "threshold_shift_V": -0.768, "largest_force_left_eV_per_angstrom": 0.092, "dopants": {"Ag": {"effective_coordination_number": 3.13, "oxygen_bond_angstrom": 2.26, "share_of_its_oxygens_on_Si": 0.5, "share_of_its_oxygens_on_Hf": 0.58}, "Mg": {"effective_coordination_number": 4.22, "oxygen_bond_angstrom": 2.041, "share_of_its_oxygens_on_Si": 0.4, "share_of_its_oxygens_on_Hf": 0.67}}, "Si_O_Si_bridges": 43, "oxygens_on_one_Si": 10, "O_O_bonds": 0}, "structure_from_the_learned_potentials": {"cell_angstrom": [10.5, 10.5, 28.0], "elements": "Si O Si O O O O O O Si O O Si O O O Si O O O Si O O O Si O O O O O Si O Si Si Si Si Si Si O O O O O Si Si O O O Si O O Si O Si Si O O Si O Si O O O O Si O O O O O Si O O Hf O O O O O O O O Hf Hf O Hf O O Hf O O O O O O O O O Hf Hf Hf Hf Hf Hf Hf O Hf O O O O O Hf Hf Hf Hf O O O Hf O O O Hf O O O Hf O O O O O Hf Hf O O O O Hf O Hf O O Ag Ag Mg O Mg O O O Ag Mg Mg O O Ag", "tags": "00101001100001000111111100000101000011100011011011010110011001000110111021122122111211212121211222121211122111121121221122221122221212211212122111111111111111", "positions_angstrom": [[4.132, 8.754, 5.8], [2.688, 8.373, 5.098], [1.124, 8.933, 13.755], [7.721, 10.191, 6.161], [9.055, 6.547, 14.082], [3.812, 10.216, 6.407], [1.936, 1.716, 5.918], [4.228, 3.252, 10.108], [4.973, 9.136, 11.44], [5.612, 3.394, 6.511], [0.353, 2.418, 8.008], [10.269, 0.332, 6.514], [8.254, 7.881, 8.335], [9.15, 2.497, 10.204], [8.756, 3.938, 7.77], [3.432, 5.638, 8.218], [9.342, 2.672, 8.601], [2.625, 1.619, 10.987], [3.137, 7.096, 11.98], [6.672, 2.812, 10.658], [4.411, 7.67, 11.092], [6.42, 5.147, 9.762], [8.432, 1.973, 12.582], [1.424, 6.778, 9.987], [0.407, 1.832, 6.469], [3.043, 1.366, 8.187], [9.001, 9.326, 8.318], [4.945, 4.82, 6.088], [0.233, 7.231, 5.419], [1.055, 8.644, 12.125], [9.237, 6.753, 5.858], [3.783, 7.695, 9.588], [8.638, 3.799, 6.143], [2.546, 6.866, 8.843], [3.883, 5.871, 6.663], [1.753, 7.31, 5.945], [1.527, 7.187, 11.578], [7.859, 1.82, 11.104], [4.851, 0.713, 9.877], [9.83, 2.774, 5.642], [2.514, 5.866, 5.768], [5.71, 3.415, 8.116], [0.918, 2.407, 13.668], [1.758, 1.292, 14.5], [7.04, 8.724, 5.942], [5.098, 0.887, 12.576], [1.8, 7.769, 14.586], [8.46, 1.379, 8.123], [5.75, 3.692, 9.678], [10.158, 9.172, 14.44], [4.424, 7.41, 6.688], [9.49, 5.73, 12.788], [5.634, 8.903, 5.137], [7.093, 6.253, 10.73], [0.785, 3.976, 14.244], [9.16, 6.843, 7.481], [8.917, 5.226, 5.43], [3.581, 1.714, 9.708], [7.878, 7.349, 9.807], [3.354, 1.25, 6.619], [6.888, 8.104, 7.463], [0.391, 6.209, 12.138], [7.098, 3.296, 5.846], [4.581, 2.198, 6.107], [8.854, 0.055, 7.273], [1.987, 10.348, 13.783], [7.181, 0.321, 10.946], [1.863, 7.658, 7.565], [8.218, 5.656, 11.749], [5.751, 6.808, 11.446], [5.547, 0.128, 11.229], [8.114, 7.74, 5.195], [9.048, 1.607, 22.848], [6.614, 1.752, 17.255], [7.765, 5.112, 19.272], [6.239, 1.605, 22.898], [9.048, 5.109, 22.846], [7.839, 8.587, 19.33], [1.309, 3.356, 21.086], [3.804, 8.606, 22.849], [5.03, 8.564, 18.014], [5.645, 0.615, 15.828], [1.478, 1.461, 17.682], [10.343, 10.354, 22.475], [7.825, 3.394, 17.102], [4.097, 3.405, 18.653], [3.799, 1.612, 22.844], [2.59, 5.035, 19.227], [7.676, 1.607, 21.375], [5.256, 3.282, 16.779], [3.84, 6.855, 20.889], [0.895, 1.159, 15.819], [9.054, 8.608, 22.849], [7.584, 10.419, 17.221], [10.126, 5.518, 18.343], [3.796, 5.11, 22.85], [6.238, 5.105, 22.899], [3.834, 3.363, 20.889], [8.935, 7.838, 15.531], [5.093, 6.856, 22.475], [6.009, 9.183, 16.235], [2.427, 5.107, 21.373], [8.99, 3.56, 18.72], [8.65, 6.867, 18.615], [3.782, 6.843, 18.697], [6.559, 3.356, 21.085], [10.346, 6.856, 22.47], [0.404, 4.365, 15.76], [9.639, 8.323, 17.455], [8.092, 1.653, 19.115], [0.358, 3.087, 18.244], [9.085, 3.355, 20.891], [1.306, 4.893, 17.476], [4.025, 3.926, 15.144], [7.676, 5.107, 21.375], [3.994, 10.243, 18.792], [9.088, 10.355, 20.891], [0.989, 5.107, 22.896], [2.538, 6.555, 17.118], [8.894, 10.204, 18.705], [0.988, 1.605, 22.902], [6.245, 8.608, 22.9], [6.562, 10.355, 21.083], [5.088, 3.357, 22.473], [5.048, 5.254, 18.535], [5.257, 1.527, 18.712], [6.564, 6.858, 21.088], [5.096, 10.355, 22.473], [1.312, 10.357, 21.087], [3.838, 10.353, 20.892], [2.776, 8.606, 19.297], [9.088, 6.858, 20.889], [4.775, 5.685, 15.624], [2.431, 8.608, 21.375], [2.425, 1.607, 21.376], [2.77, 1.662, 19.284], [2.736, 3.377, 17.103], [1.315, 6.858, 21.081], [2.316, 4.532, 14.123], [10.339, 3.355, 22.475], [0.236, 0.184, 18.433], [7.68, 8.607, 21.376], [0.995, 8.605, 22.898], [4.54, 8.801, 15.018], [9.029, 0.31, 13.69], [1.4, 8.756, 16.905], [6.306, 5.121, 16.94], [7.433, 8.819, 14.935], [3.497, 7.134, 15.206], [9.976, 4.281, 13.303], [2.95, 0.071, 17.218], [7.621, 6.71, 16.87], [0.525, 2.003, 11.377], [3.904, 2.455, 12.411], [4.38, 0.148, 14.298], [3.287, 1.845, 14.501], [4.97, 3.695, 13.479], [6.996, 3.189, 13.655]]}, "structure_after_r2SCAN": {"cell_angstrom": [10.5, 10.5, 28.0], "elements": "Si O Si O O O O O O Si O O Si O O O Si O O O Si O O O Si O O O O O Si O Si Si Si Si Si Si O O O O O Si Si O O O Si O O Si O Si Si O O Si O Si O O O O Si O O O O O Si O O Hf O O O O O O O O Hf Hf O Hf O O Hf O O O O O O O O O Hf Hf Hf Hf Hf Hf Hf O Hf O O O O O Hf Hf Hf Hf O O O Hf O O O Hf O O O Hf O O O O O Hf Hf O O O O Hf O Hf O O Ag Ag Mg O Mg O O O Ag Mg Mg O O Ag", "tags": "00101001100001000111111100000101000011100011011011010110011001000110111021122122111211212121211222121211122111121121221122221122221212211212122111111111111111", "positions_angstrom": [[4.132, 8.754, 5.8], [2.688, 8.373, 5.098], [1.038, 9.127, 13.543], [7.721, 10.191, 6.161], [8.854, 6.622, 14.07], [3.812, 10.216, 6.407], [1.936, 1.716, 5.918], [4.165, 3.306, 10.088], [4.91, 9.255, 11.411], [5.612, 3.394, 6.511], [0.353, 2.418, 8.008], [10.269, 0.332, 6.514], [8.254, 7.881, 8.335], [9.155, 2.498, 10.208], [8.756, 3.938, 7.77], [3.432, 5.638, 8.218], [9.342, 2.672, 8.601], [2.543, 1.646, 10.925], [3.043, 7.231, 11.96], [6.662, 2.971, 10.637], [4.332, 7.792, 11.088], [6.251, 5.272, 9.715], [8.29, 2.218, 12.623], [1.414, 6.746, 9.974], [0.407, 1.832, 6.469], [3.043, 1.366, 8.187], [9.001, 9.326, 8.318], [4.945, 4.82, 6.088], [0.233, 7.231, 5.419], [1.079, 8.897, 11.892], [9.237, 6.753, 5.858], [3.744, 7.753, 9.566], [8.638, 3.799, 6.143], [2.546, 6.866, 8.843], [3.883, 5.871, 6.663], [1.753, 7.31, 5.945], [1.442, 7.343, 11.509], [7.82, 1.973, 11.124], [4.861, 0.812, 9.863], [9.83, 2.774, 5.642], [2.514, 5.866, 5.768], [5.71, 3.415, 8.116], [0.922, 2.611, 13.375], [1.626, 1.507, 14.333], [7.04, 8.724, 5.942], [4.991, 1.02, 12.557], [1.677, 7.944, 14.359], [8.46, 1.379, 8.123], [5.68, 3.772, 9.66], [10.031, 9.312, 14.142], [4.424, 7.41, 6.688], [9.332, 5.908, 12.727], [5.634, 8.903, 5.137], [6.963, 6.34, 10.698], [0.71, 4.148, 14.016], [9.16, 6.843, 7.481], [8.917, 5.226, 5.43], [3.55, 1.752, 9.695], [7.828, 7.392, 9.799], [3.354, 1.25, 6.619], [6.888, 8.104, 7.463], [0.143, 6.606, 12.088], [7.098, 3.296, 5.846], [4.581, 2.198, 6.107], [8.854, 0.055, 7.273], [1.887, 10.539, 13.666], [7.146, 0.465, 11.0], [1.863, 7.658, 7.565], [8.056, 5.732, 11.724], [5.658, 6.923, 11.445], [5.508, 0.246, 11.245], [8.114, 7.74, 5.195], [8.766, 1.865, 22.631], [6.376, 1.944, 17.127], [7.495, 5.383, 19.025], [5.958, 1.862, 22.681], [8.767, 5.367, 22.628], [7.598, 8.855, 19.115], [1.028, 3.613, 20.869], [3.523, 8.863, 22.632], [4.774, 8.768, 17.874], [5.37, 0.72, 15.837], [1.225, 1.729, 17.443], [10.062, 10.612, 22.258], [7.598, 3.61, 16.881], [3.844, 3.622, 18.477], [3.518, 1.87, 22.627], [2.294, 5.287, 19.019], [7.395, 1.864, 21.158], [5.036, 3.486, 16.666], [3.559, 7.112, 20.672], [0.636, 1.421, 15.567], [8.773, 8.865, 22.631], [7.423, 10.646, 17.016], [9.827, 5.755, 18.023], [3.515, 5.367, 22.632], [5.956, 5.363, 22.682], [3.552, 3.62, 20.672], [8.763, 8.107, 15.324], [4.812, 7.114, 22.258], [5.9, 9.271, 16.131], [2.146, 5.365, 21.156], [8.74, 3.83, 18.491], [8.395, 7.139, 18.408], [3.519, 7.082, 18.502], [6.278, 3.614, 20.868], [10.064, 7.114, 22.253], [0.266, 4.477, 15.53], [9.443, 8.539, 17.246], [7.826, 1.905, 18.908], [0.113, 3.342, 18.059], [8.804, 3.612, 20.674], [1.07, 5.12, 17.26], [3.874, 4.127, 14.998], [7.394, 5.364, 21.157], [3.725, 10.476, 18.56], [8.806, 10.612, 20.674], [0.708, 5.364, 22.679], [2.322, 6.766, 16.888], [8.676, 10.475, 18.525], [0.707, 1.863, 22.685], [5.964, 8.865, 22.683], [6.281, 10.613, 20.866], [4.807, 3.614, 22.256], [4.773, 5.488, 18.378], [5.003, 1.742, 18.577], [6.282, 7.115, 20.871], [4.814, 10.612, 22.256], [1.031, 10.614, 20.869], [3.557, 10.61, 20.675], [2.49, 8.854, 19.079], [8.807, 7.115, 20.671], [4.623, 5.877, 15.471], [2.15, 8.865, 21.158], [2.144, 1.864, 21.158], [2.494, 1.903, 19.061], [2.511, 3.606, 16.911], [1.034, 7.116, 20.864], [2.213, 4.77, 13.945], [10.058, 3.612, 22.258], [0.004, 0.442, 18.202], [7.399, 8.864, 21.159], [0.714, 8.862, 22.681], [4.432, 8.925, 14.912], [9.03, 0.52, 13.487], [1.195, 8.949, 16.73], [6.086, 5.369, 16.822], [7.304, 9.125, 14.72], [3.34, 7.294, 15.028], [9.936, 4.468, 13.067], [2.674, 0.309, 16.988], [7.257, 7.147, 16.701], [0.402, 1.297, 11.345], [3.766, 2.575, 12.339], [4.215, 0.297, 14.274], [3.16, 2.031, 14.425], [4.826, 3.869, 13.34], [6.854, 3.438, 13.689]]}, "run_times": ["melt and quench of 2 cells with the learned potential PET-MAD, 64 runs (158 atoms): 2,712 to 5,168 s each on 4 vCPUs (AMD EPYC, Intel Xeon).", "r²SCAN relaxation, 124 runs (158 atoms): 103 to 993 s each on 16 vCPUs (AMD EPYC, Intel Xeon).", "HSE06 single point, 3 runs (158 atoms): 887 to 1,082 s each on 16 vCPUs (Intel Xeon)."]}